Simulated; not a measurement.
{"formula": "TaCr", "space_group": "P6_3/mmc", "property": "electric field gradients and quadrupole couplings", "method": {"name": "r²SCAN", "program": "dft", "known_error": "In our tests on 74 crystals, none a known magnet or with a U, 83 quadrupole couplings lay typically 10% from the measured ones, but small ones can be far off, and in four salts with nearly degenerate d orbitals Fe's Mössbauer splittings were mostly 1.6 to 3 times too large."}, "notes": ["The gradients are for atoms at rest. Vzz is the tensor's principal value of largest size. A coupling is the size of eQVzz/h, for the isotope's tabulated quadrupole moment Q (Stone, IAEA, INDC(NDS)-0833, 2021). A site's number counts its element's sites in the structure's order.", "Spin–orbit coupling is left out, which can move the gradients at and beside Ta. In our tests it moved some heavy elements' by next to nothing, and Bi's in Bi₂Se₃ by over half.", "The remaining notes are on the crystal's structure and ground state.", "r²SCAN puts the magnetic metals Cr, Fe and Co too low in energy beside many of their compounds, so one that has been made can seem unstable, most of all where that element is among its competing phases.", "r²SCAN can give a metal moments that are too large, or that the real one lacks, and can choose the wrong order."], "caution": "Some of these results are doubtful; see the notes after them.", "values": {"sites": {"Ta1": {"Vzz_1e21_V_per_m2": 5.93, "asymmetry": 0.12, "isotope": "181Ta", "quadrupole_coupling_size_MHz": 454, "highest_NQR_line_MHz": 97.2}, "Ta2": {"Vzz_1e21_V_per_m2": 2.12, "asymmetry": 0.21, "isotope": "181Ta", "quadrupole_coupling_size_MHz": 163, "highest_NQR_line_MHz": 34.7}, "Ta3": {"Vzz_1e21_V_per_m2": 6.24, "asymmetry": 0.18, "isotope": "181Ta", "quadrupole_coupling_size_MHz": 478, "highest_NQR_line_MHz": 102}, "Cr1": {"Vzz_1e21_V_per_m2": -2.0, "asymmetry": 0.64, "isotope": "53Cr", "quadrupole_coupling_size_MHz": 7.24, "highest_NQR_line_MHz": 3.86}, "Cr2": {"Vzz_1e21_V_per_m2": -1.03, "asymmetry": 0.13, "isotope": "53Cr", "quadrupole_coupling_size_MHz": 3.75, "highest_NQR_line_MHz": 1.88}}}, "structure": {"cell": {"a": 4.987, "c": 16.713}, "sites": [["Ta", "4e", 0, 0, 0.0923], ["Ta", "4f", "1/3", "2/3", 0.1245], ["Ta", "4f", "1/3", "2/3", 0.6577], ["Cr", "6g", 0.5, 0, 0], ["Cr", "6h", 0.1581, 0.3162, 0.25]], "relaxed_in": "r²SCAN", "starting_structure": "a calculated one from the Open Quantum Materials Database"}, "ground_state": {"method": "r²SCAN", "program": "dft", "energy_above_hull_meV_per_atom": 104, "magnetic_order": "ferrimagnetic", "kind_of_order_is_decided_in_this_method": false}, "notes_on_the_results": {"notes": ["At Cr2, a coarser mesh of k-points changes the gradient by 6%.", "By Löwdin's projections, Cr1's d orbitals hold 5.22 electrons, and dxy + dx²−y² − (dxz + dyz)/2 − dz² is −0.12, with z along the axis of Vzz; Cr2's d orbitals hold 5.19 electrons, and dxy + dx²−y² − (dxz + dyz)/2 − dz² is −0.07, with z along the axis of Vzz. These counts move charge from anions to cations, so they compare only between sites with like neighbours, and to about 0.03 electron. A positive imbalance makes Vzz more positive, but uneven p orbitals, which aren't counted, often outweigh it.", "At Ta1, Ta2 and Ta3, a coarser mesh of k-points may change the gradient by up to a quarter, or by 0.04 × 10²¹ V/m² where it is small.", "The gradients are those of the magnetic state, whose order, uneven filling of the orbitals or slight distortion can give a site a gradient or an asymmetry that the structure's symmetry forbids. Where it makes a site's atoms differ, the largest is given. Vzz runs from −2.00 to −1.85 at Cr1 and from ±0.78 to 1.03 at Cr2. An NQR line leaves out the hyperfine field of that order, which would split it.", "The remaining notes are on the crystal's structure and ground state.", "The magnetic order is undecided, since the lowest states are too close to rank with confidence.", "In its magnetic order, a distortion shifts atoms by up to 0.01 Å, which is averaged out in the structure that is given."]}, "run_times": {"this_property": ["r²SCAN single point with electric field gradients, 2 runs (24 atoms, spin-polarised): 2.6 min (300 k-points) and 8.8 min (576 k-points) on 16 vCPUs.", "r²SCAN single point (24 atoms, 300 k-points, spin-polarised): 3.5 min on 16 vCPUs (Intel Xeon).", "Together these used 4.0 vCPU-hours."]}}